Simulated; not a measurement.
{"material": "amorphous Zr₇₅La₁₇Hf₈ oxide", "family": "amorphous high-κ oxides", "design": {"base": "Zr", "second": "Hf", "second_percent": 8, "third": "La", "third_percent": 17, "fourth": null, "fourth_percent": 0, "nitrogen": 0}, "nominal_atomic_percent": {"Hf": 2.74, "La": 5.83, "O": 65.69, "Zr": 25.73}, "method": "One cell of this glass, which learned potentials quenched from the melt and DFT then relaxed. One cell's values scatter about the glass's. Springs kept the hot anions from pairing. So fast a quench leaves more disorder than a real glass has, and the composition may really crystallise or unmix. VASP then calculated the cells in r²SCAN+rVV10 at one k-point, without spin. A cell counts as relaxed if no force is over 0.15 eV/Å. A learned potential proposes how the ions follow a strain or a field, and directions in which it slides are pinned. That can leave one cell's modulus a fifth too high. The moduli are Voigt's averages, an upper bound. Neighbours are counted within 1.32 times the cation's usual distance to its three nearest anions, and their means are over the cations. The mean bond length averages each kind of bond's median. The formation energy is from the elements' crystals and molecules, whose runs had their own cutoff and k-meshes, with no correction. The electrons' responses are plain r²SCAN's. The spectrum is of independent electrons on a finer mesh, with the empty bands raised by HSE06's shift. Tauc's line is fitted where α is 30,000 to 200,000 per cm, and no gap is given where it ends well below the cells' lowest transitions. The index is at 633 nm, from ε∞ in a finite field, with that spectrum's dispersion.", "check_against_measurements": {"summary": "Against measurements on dense films and bulk glasses of oxides and oxynitrides, this method's mean error, and its root-mean-square error in a change, were: density 1% low and 5% (45 cases); Young's modulus 18% low and 21% (29 cases); index 1% high and 3% (34 cases); dielectric constant κ 3% low and 37% (76 cases); Tauc gap 13% low and 23% (31 cases, and 1 with no value). Over amorphous materials of all sorts, they were 1% high and 2% for 50 bond lengths, and 1% high and 13% for 53 coordination numbers. No formation energy or thermal conductivity was compared.", "properties": {"density": {"bar": "met", "least_change_taken_as_resolved": "12%"}, "Young's modulus": {"bar": "missed, with an error in a change of 21% (23% among films), against a bar of 11% and 64% for predicting no change", "least_change_taken_as_resolved": "26%"}, "refractive index": {"bar": "missed, with an error in a change of 4.1% among films, against a bar of 3.5% and 19% for predicting no change", "least_change_taken_as_resolved": "7%"}, "dielectric constant κ": {"bar": "missed, with an error in a change of 37% (45% among films), against a bar of 15% and 90% for predicting no change", "least_change_taken_as_resolved": "57%"}, "Tauc gap": {"bar": "missed, with an error in a change of 23%, against a bar of 9% and 39% for predicting no change", "least_change_taken_as_resolved": "26%"}, "mean bond length": {"bar": "missed, with an error in a change of 2.7% among films, against a bar of 2% and 22% for predicting no change", "least_change_taken_as_resolved": "4%"}, "mean coordination number": {"bar": "missed, with an error in a change of 13% (15% among films), against a bar of 10% and 69% for predicting no change", "least_change_taken_as_resolved": "17%"}}}, "known_limit": "In the comparison with measurements, five of nine films with much La or Zr had a calculated κ of 1.6 to 1.8 times the measured one, though two of LaLuO₃ had a third too little. So a rise in κ that comes from adding either may not be real.", "atoms_in_the_cell": {"Hf": 3, "La": 6, "O": 67, "Zr": 26}, "density_g_per_cm3": 6.008, "youngs_modulus_gpa": 127.519, "mean_coordination": 6.571, "mean_bond_length_angstrom": 2.19, "formation_energy_ev_per_atom": -3.712, "static_dielectric_constant": 21.591, "refractive_index": 2.157, "tauc_gap_ev": 5.231, "bulk_modulus_gpa": 115.729, "shear_modulus_gpa": 48.436, "electronic_dielectric_constant": 4.501, "hse06_gap_between_levels_at_gamma_ev": 4.894, "failures": [], "structure_from_the_learned_potential": {"cubic_cell_side_angstrom": 11.022, "positions_angstrom": {"Hf": [[3.294, 9.006, 4.282], [0.266, 4.49, 1.544], [2.538, 0.781, 3.256]], "La": [[10.099, 6.732, 10.104], [9.387, 10.222, 10.434], [10.929, 0.824, 7.263], [4.629, 7.963, 7.367], [9.82, 1.534, 3.147], [8.318, 9.62, 6.215]], "O": [[1.514, 10.325, 4.356], [4.402, 1.285, 7.801], [10.453, 8.801, 1.913], [3.241, 1.499, 1.411], [0.514, 5.099, 5.569], [9.325, 10.19, 3.925], [9.527, 5.603, 1.261], [0.057, 6.67, 7.971], [6.836, 3.986, 8.061], [5.57, 3.422, 0.999], [3.971, 0.056, 4.458], [7.925, 1.19, 10.063], [9.575, 2.713, 7.937], [1.099, 6.032, 0.462], [2.853, 7.888, 0.451], [3.774, 5.397, 0.82], [5.716, 0.557, 2.053], [5.178, 8.609, 5.068], [7.449, 4.247, 5.309], [4.626, 9.822, 9.596], [2.39, 10.668, 10.748], [5.376, 1.035, 10.552], [3.506, 3.929, 6.116], [5.487, 5.854, 5.947], [10.476, 2.733, 0.863], [5.79, 9.181, 1.112], [2.425, 7.885, 5.741], [8.428, 8.018, 0.305], [7.658, 7.285, 5.737], [7.363, 6.461, 8.912], [1.648, 8.118, 2.955], [1.274, 2.955, 6.87], [4.967, 6.747, 9.668], [7.947, 5.869, 3.334], [10.39, 4.492, 9.597], [0.246, 8.769, 10.409], [10.667, 8.883, 6.017], [7.141, 0.96, 7.317], [10.757, 1.16, 9.884], [10.363, 4.034, 3.387], [4.21, 7.334, 3.251], [6.145, 9.785, 7.297], [1.132, 2.029, 4.079], [3.186, 10.007, 2.273], [1.883, 3.436, 0.65], [10.175, 7.07, 3.912], [1.953, 4.778, 8.674], [5.899, 2.198, 5.554], [2.651, 7.534, 8.577], [9.409, 10.4, 8.08], [6.655, 6.054, 0.564], [8.292, 0.249, 1.548], [9.32, 1.713, 5.475], [7.728, 3.692, 10.855], [0.804, 0.311, 1.746], [7.311, 8.261, 3.053], [6.823, 10.804, 4.696], [9.28, 5.067, 6.74], [4.304, 4.245, 9.365], [3.64, 10.022, 6.868], [7.276, 9.486, 9.66], [7.815, 2.763, 2.406], [1.967, 4.845, 2.91], [3.636, 2.919, 3.706], [2.24, 1.731, 9.187], [1.3, 10.115, 8.032], [5.545, 4.959, 3.233]], "Zr": [[7.218, 4.596, 1.898], [1.334, 1.54, 0.133], [10.991, 9.044, 4.026], [1.15, 8.221, 7.263], [6.181, 4.849, 9.858], [7.084, 10.267, 2.829], [1.349, 9.229, 0.985], [4.367, 10.611, 0.675], [3.163, 3.166, 8.07], [1.813, 3.726, 4.859], [6.887, 1.73, 0.804], [9.571, 5.327, 4.681], [5.235, 3.915, 4.97], [2.946, 6.105, 10.001], [7.382, 5.723, 7.005], [7.909, 2.605, 6.545], [3.077, 10.846, 8.66], [5.262, 0.21, 6.037], [8.98, 7.388, 2.18], [3.685, 3.539, 1.728], [2.765, 6.645, 2.077], [6.365, 0.098, 8.972], [6.104, 6.978, 4.201], [6.419, 7.961, 10.677], [0.118, 4.572, 7.638], [9.414, 2.764, 9.978]]}}, "structure_relaxed_by_dft": {"cubic_cell_side_angstrom": 10.998, "positions_angstrom": {"Hf": [[3.284, 9.004, 4.295], [0.27, 4.483, 1.515], [2.545, 0.791, 3.246]], "La": [[10.042, 6.72, 10.081], [9.365, 10.206, 10.414], [10.92, 0.805, 7.239], [4.615, 7.944, 7.35], [9.795, 1.521, 3.13], [8.298, 9.614, 6.177]], "O": [[1.524, 10.316, 4.361], [4.402, 1.27, 7.784], [10.444, 8.76, 1.887], [3.231, 1.496, 1.394], [0.502, 5.072, 5.569], [9.294, 10.15, 3.866], [9.511, 5.605, 1.268], [0.019, 6.643, 7.942], [6.83, 3.97, 8.078], [5.56, 3.44, 0.951], [3.972, 0.07, 4.44], [7.892, 1.207, 10.016], [9.582, 2.732, 7.915], [1.118, 6.032, 0.447], [2.876, 7.885, 0.462], [3.777, 5.394, 0.815], [5.684, 0.572, 2.05], [5.179, 8.626, 5.062], [7.418, 4.248, 5.309], [4.621, 9.766, 9.572], [2.391, 10.637, 10.721], [5.34, 1.03, 10.52], [3.499, 3.917, 6.099], [5.47, 5.85, 5.949], [10.461, 2.712, 0.863], [5.784, 9.16, 1.119], [2.411, 7.86, 5.74], [8.4, 8.014, 0.319], [7.634, 7.285, 5.76], [7.391, 6.45, 8.931], [1.646, 8.106, 2.953], [1.285, 2.919, 6.841], [4.963, 6.707, 9.627], [7.928, 5.862, 3.341], [10.401, 4.472, 9.62], [0.249, 8.739, 10.354], [10.657, 8.933, 6.009], [7.124, 0.958, 7.292], [10.731, 1.149, 9.856], [10.353, 4.038, 3.365], [4.204, 7.325, 3.271], [6.134, 9.759, 7.273], [1.108, 2.01, 4.057], [3.181, 9.986, 2.282], [1.89, 3.441, 0.625], [10.141, 7.075, 3.936], [1.945, 4.762, 8.634], [5.89, 2.199, 5.552], [2.637, 7.522, 8.57], [9.37, 10.387, 8.063], [6.645, 6.049, 0.576], [8.262, 0.253, 1.51], [9.293, 1.67, 5.464], [7.736, 3.691, 10.855], [0.794, 0.289, 1.731], [7.281, 8.244, 3.063], [6.809, 10.806, 4.666], [9.239, 5.035, 6.736], [4.275, 4.208, 9.365], [3.616, 10.005, 6.82], [7.26, 9.466, 9.638], [7.778, 2.743, 2.416], [1.968, 4.829, 2.883], [3.616, 2.884, 3.693], [2.233, 1.715, 9.165], [1.306, 10.09, 8.032], [5.523, 4.946, 3.216]], "Zr": [[7.215, 4.588, 1.896], [1.337, 1.533, 0.123], [10.98, 9.03, 4.013], [1.135, 8.196, 7.267], [6.15, 4.817, 9.866], [7.055, 10.249, 2.807], [1.345, 9.2, 0.964], [4.355, 10.575, 0.681], [3.165, 3.145, 8.041], [1.8, 3.701, 4.845], [6.857, 1.73, 0.786], [9.544, 5.313, 4.676], [5.223, 3.909, 4.957], [2.927, 6.072, 9.978], [7.368, 5.726, 7.025], [7.899, 2.604, 6.529], [3.079, 10.813, 8.647], [5.26, 0.207, 6.013], [8.951, 7.388, 2.188], [3.679, 3.538, 1.716], [2.773, 6.636, 2.085], [6.354, 0.099, 8.942], [6.078, 6.974, 4.201], [6.396, 7.936, 10.641], [0.108, 4.537, 7.63], [9.396, 2.753, 9.959]]}}, "run_times": ["melt and quench on the learned potential PET-MAD-S 1.6 (with VASP's single points, to correct its pressure), 6 runs (99 to 102 atoms): 5,313 to 8,990 s each on 4 vCPUs (AMD EPYC).", "r²SCAN+rVV10 relaxation in VASP, 6 runs (99 to 102 atoms): 318 to 1,070 s each on 16 vCPUs (AMD EPYC, Intel Xeon).", "r²SCAN response to a field in VASP, 4 runs (99 to 102 atoms): 1,966 to 4,041 s each on 16 vCPUs (AMD EPYC, Intel Xeon).", "r²SCAN response to a field in VASP (again, by damped steps, as the Born charges had missed their sum rule) (102 atoms): 4,430 s on 16 vCPUs (AMD EPYC).", "r²SCAN+rVV10 force constants in VASP, 4 runs (99 to 102 atoms): 673 to 1,119 s each on 16 vCPUs (AMD EPYC).", "r²SCAN+rVV10 elastic constants in VASP, 6 runs (99 to 102 atoms): 959 to 1,754 s each on 16 vCPUs (AMD EPYC, Intel Xeon).", "HSE06 levels in VASP, 4 runs (99 to 102 atoms): 189 to 520 s each on 16 vCPUs (AMD EPYC).", "r²SCAN optical spectrum in VASP, 4 runs (99 to 102 atoms): 732 to 1,266 s each on 16 vCPUs (AMD EPYC, Intel Xeon)."]}